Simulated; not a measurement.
{"formula": "ScPtGaAl", "space_group": "Amm2", "property": "relaxed structure and formation energy", "method": {"name": "r²SCAN", "program": "dft", "known_error": "On alloys and other crystals with few anions or none in our tests, it missed measured formation enthalpies by 0.05 eV per atom and volumes by 1.5% on average. Its competing phases and elements may have used any of our builds. Put on one zero, their energies agreed within 0.13 meV per atom in nine of ten, but about one magnetic run in fifty ended in another state."}, "notes": ["A learned potential took the relaxation's first steps, and DFT finished it. No distortion of lower symmetry was looked for, except any that an order of spins or orbitals brings, so the crystal may be unstable against one.", "The values with spin–orbit coupling rest on a further run, with no atom moved. All the others leave it out.", "The hull is built from a list of measured and predicted phases of these elements, in the same method. Most of those were relaxed by a learned potential and then loosely by DFT, which in a few left the potential's cell as it was.", "In our tests the cohesive energies of 22 transition metals missed by 0.4 eV per atom on average, and a compound carries its elements' errors in proportion.", "The states at the Fermi level are averaged over about 0.1 eV.", "A label such as Sc1 counts that element's sites, in the structure's order.", "The formation energy is relative to hcp Sc (ferromagnetic in r²SCAN, unlike the real metal; the moments lower that metal by about 40 meV per Sc atom), fcc Pt, α-Ga and fcc Al.", "Our list of phases has no other structure of this formula, so none was compared."], "structure": {"cell": {"a": 6.7, "b": 4.181, "c": 9.742}, "sites": [["Sc", "2a", 0, 0, 0], ["Sc", "2b", 0.5, 0, 0.1552], ["Pt", "2a", 0, 0, 0.2803], ["Pt", "2b", 0.5, 0, 0.8669], ["Ga", "4c", 0.2983, 0, 0.4481], ["Al", "4c", 0.1992, 0, 0.7158]], "relaxed_in": "r²SCAN", "before_relaxation": {"source": "a calculated one from the Open Quantum Materials Database", "space_group": "Amm2", "cell": {"a": 6.728, "b": 4.205, "c": 9.797}, "sites": [["Sc", "2a", 0, 0, 0], ["Sc", "2b", 0.5, 0, 0.1562], ["Pt", "2a", 0, 0, 0.2792], ["Pt", "2b", 0.5, 0, 0.8673], ["Ga", "4c", 0.2969, 0, 0.4491], ["Al", "4c", 0.1996, 0, 0.7151]]}}, "values": {"formation_energy_eV_per_atom": -1.003, "energy_above_hull_meV_per_atom": 28, "cohesive_energy_eV_per_atom": 5.04, "band_gap_eV": 0.0, "states_at_fermi_level_per_eV_per_atom": 0.35, "unenhanced_sommerfeld_coefficient_mJ_per_K2_per_mol_of_atoms": 0.82, "density_g_per_cm3": 8.2, "volume_Å3_per_atom": 17.06, "magnetic_order": "none", "formation_energy_with_spin_orbit_eV_per_atom": -0.997, "band_gap_with_spin_orbit_eV": 0.0, "states_at_fermi_level_with_spin_orbit_per_eV_per_atom": 0.37, "dimensions_of_bonding": 3, "is_polar": true, "nearest_neighbours_Å": {"Pt–Al": 2.5, "Pt–Ga": 2.58, "Sc–Pt": 2.73}, "neighbours": {"Sc1": "3 Pt (1 at 2.73 and 2 at 2.99 Å), 4 Ga at 2.94 Å, 6 Al (2 at 3.07 and 4 at 3.25 Å) and 2 Sc at 3.68 Å [2 more Pt at 3.59 Å]", "Sc2": "3 Pt (1 at 2.81 and 2 at 2.94 Å), 4 Al at 2.96 Å, 6 Ga (2 at 3.16 and 4 at 3.20 Å) and 2 Sc at 3.68 Å [2 more Pt at 3.56 Å]", "Pt1": "4 Al at 2.56 Å, 2 Ga at 2.58 Å and 3 Sc (1 at 2.73 and 2 at 2.99 Å)", "Pt2": "2 Al at 2.50 Å, 4 Ga at 2.61 Å and 3 Sc (1 at 2.81 and 2 at 2.94 Å)", "Ga": "3 Pt (1 at 2.58 and 2 at 2.61 Å), 1 Al at 2.69 Å, 1 Ga at 2.70 Å and 5 Sc (2 at 2.94, 1 at 3.16 and 2 at 3.20 Å) [2 more Al at 3.15 Å]", "Al": "3 Pt (1 at 2.50 and 2 at 2.56 Å), 1 Al at 2.67 Å, 1 Ga at 2.69 Å and 5 Sc (2 at 2.96, 1 at 3.07 and 2 at 3.25 Å) [2 more Ga at 3.15 Å]"}, "lowest_mixture_of_other_formulas": [{"formula": "Sc3PtGa5", "space_group": "P-62m", "share_of_atoms": 0.45, "formation_energy_eV_per_atom": -0.868, "structure_is_by_analogy": true}, {"formula": "ScPtAl", "space_group": "Pnma", "share_of_atoms": 0.3, "formation_energy_eV_per_atom": -1.232, "structure_is_by_analogy": true}, {"formula": "Pt2Al3", "space_group": "P-3m1", "share_of_atoms": 0.25, "formation_energy_eV_per_atom": -1.083, "structure_is_from": "the Materials Project"}], "energy_above_that_mixture_meV_per_atom": 28}, "notes_on_the_results": {"notes": ["No lower state came from starting with parallel or opposed spins."]}, "run_times": {"relaxation_and_ground_state": ["The learned potential PET-MAD, first guess at the structure, which DFT may not use (8 atoms): 12 s on 4 vCPUs (Intel Xeon).", "r²SCAN single point, 8 runs (8 atoms): from 12 s (240 k-points, light settings) to 41 s (750 k-points) on 4 vCPUs (Intel Xeon), summing to 3.1 min.", "r²SCAN single point, 4 runs (16 atoms, spin-polarised, light settings): from 11 s to 42 s (both of those: 144 k-points) on 16 vCPUs, summing to 1.7 min.", "r²SCAN relaxation, 2 runs (8 atoms): 14 s (288 k-points, 5 steps) and 19 s (750 k-points, 4 steps) on 16 vCPUs (Intel Xeon).", "r²SCAN single point with band energies (8 atoms, 320 k-points, bands at 286 k-points): 29 s on 16 vCPUs (Intel Xeon).", "r²SCAN single point with density of states (8 atoms, 162 k-points, 1,296-point k-mesh for the density of states): 15 s on 16 vCPUs (Intel Xeon).", "r²SCAN+SOC single point with density of states (8 atoms, 162 k-points, 1,296-point k-mesh for the density of states): 48 s on 16 vCPUs (Intel Xeon).", "Together these used 73 vCPU-minutes."]}}